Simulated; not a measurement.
{"material": "amorphous Ta₅₈Ti₄₂ oxide", "family": "amorphous high-κ oxides", "design": {"base": "Ta", "second": "Ti", "second_percent": 42, "third": null, "third_percent": 0, "fourth": null, "fourth_percent": 0, "nitrogen": 0}, "nominal_atomic_percent": {"O": 69.6, "Ta": 17.63, "Ti": 12.77}, "method": "One cell of this glass, which learned potentials quenched from the melt and DFT then relaxed. One cell's values scatter about the glass's. Springs kept the hot anions from pairing. So fast a quench leaves more disorder than a real glass has, and the composition may really crystallise or unmix. VASP then calculated the cells in r²SCAN+rVV10 at one k-point, without spin. A cell counts as relaxed if no force is over 0.15 eV/Å. A learned potential proposes how the ions follow a strain or a field, and directions in which it slides are pinned. That can leave one cell's modulus a fifth too high. The moduli are Voigt's averages, an upper bound. Neighbours are counted within 1.32 times the cation's usual distance to its three nearest anions, and their means are over the cations. The mean bond length averages each kind of bond's median. The formation energy is from the elements' crystals and molecules, whose runs had their own cutoff and k-meshes, with no correction. The electrons' responses are plain r²SCAN's. The spectrum is of independent electrons on a finer mesh, with the empty bands raised by HSE06's shift. Tauc's line is fitted where α is 30,000 to 200,000 per cm, and no gap is given where it ends well below the cells' lowest transitions. The index is at 633 nm, from ε∞ in a finite field, with that spectrum's dispersion.", "check_against_measurements": {"summary": "Against measurements on dense films and bulk glasses of oxides and oxynitrides, this method's mean error, and its root-mean-square error in a change, were: density 1% low and 5% (45 cases); Young's modulus 18% low and 21% (29 cases); index 1% high and 3% (34 cases); dielectric constant κ 3% low and 37% (76 cases); Tauc gap 13% low and 23% (31 cases, and 1 with no value). Over amorphous materials of all sorts, they were 1% high and 2% for 50 bond lengths, and 1% high and 13% for 53 coordination numbers. No formation energy or thermal conductivity was compared.", "properties": {"density": {"bar": "met", "least_change_taken_as_resolved": "12%"}, "Young's modulus": {"bar": "missed, with an error in a change of 21% (23% among films), against a bar of 11% and 64% for predicting no change", "least_change_taken_as_resolved": "26%"}, "refractive index": {"bar": "missed, with an error in a change of 4.1% among films, against a bar of 3.5% and 19% for predicting no change", "least_change_taken_as_resolved": "7%"}, "dielectric constant κ": {"bar": "missed, with an error in a change of 37% (45% among films), against a bar of 15% and 90% for predicting no change", "least_change_taken_as_resolved": "57%"}, "Tauc gap": {"bar": "missed, with an error in a change of 23%, against a bar of 9% and 39% for predicting no change", "least_change_taken_as_resolved": "26%"}, "mean bond length": {"bar": "missed, with an error in a change of 2.7% among films, against a bar of 2% and 22% for predicting no change", "least_change_taken_as_resolved": "4%"}, "mean coordination number": {"bar": "missed, with an error in a change of 13% (15% among films), against a bar of 10% and 69% for predicting no change", "least_change_taken_as_resolved": "17%"}}}, "atoms_in_the_cell": {"O": 71, "Ta": 18, "Ti": 13}, "density_g_per_cm3": 6.312, "youngs_modulus_gpa": 114.845, "mean_coordination": 5.645, "mean_bond_length_angstrom": 1.945, "formation_energy_ev_per_atom": -3.125, "bulk_modulus_gpa": 96.668, "shear_modulus_gpa": 44.103, "failures": [], "structure_from_the_learned_potential": {"cubic_cell_side_angstrom": 11.021, "positions_angstrom": {"O": [[10.481, 5.265, 8.649], [10.289, 10.504, 2.505], [9.138, 6.104, 10.884], [4.201, 9.757, 9.436], [1.907, 0.371, 5.135], [5.51, 2.299, 6.595], [4.579, 0.607, 4.827], [9.981, 0.189, 5.428], [1.601, 4.098, 3.334], [2.55, 9.659, 7.556], [3.372, 1.003, 7.362], [8.827, 1.726, 1.942], [1.301, 0.236, 9.356], [1.406, 3.954, 0.009], [2.348, 2.105, 1.244], [5.376, 9.389, 0.916], [3.535, 7.589, 10.572], [2.603, 6.329, 4.66], [10.359, 4.189, 1.492], [8.248, 2.497, 8.151], [6.94, 0.347, 3.913], [4.222, 4.557, 7.964], [10.695, 2.563, 6.745], [4.812, 0.623, 2.092], [5.004, 7.294, 8.614], [10.744, 9.01, 7.014], [9.204, 8.029, 1.629], [0.757, 9.305, 3.997], [5.932, 2.213, 0.192], [2.528, 6.726, 7.608], [6.289, 4.309, 9.46], [1.08, 4.986, 6.351], [2.517, 5.805, 1.481], [0.514, 6.356, 10.925], [7.829, 10.86, 6.719], [3.022, 8.189, 2.23], [3.302, 3.735, 5.743], [5.519, 8.794, 3.492], [5.156, 10.022, 6.909], [0.597, 8.328, 1.344], [2.067, 3.079, 8.297], [8.103, 2.5, 5.516], [0.015, 1.213, 0.473], [6.834, 9.299, 9.39], [6.177, 1.02, 8.845], [10.881, 2.965, 9.516], [5.669, 3.11, 3.942], [8.587, 3.768, 10.497], [10.997, 6.728, 3.642], [6.478, 6.939, 0.011], [0.07, 1.869, 3.409], [9.929, 0.154, 8.177], [9.136, 8.722, 4.405], [8.057, 3.842, 3.338], [9.894, 8.003, 9.16], [6.773, 4.728, 1.258], [3.396, 1.457, 10.208], [6.933, 4.645, 6.686], [7.711, 10.307, 1.518], [7.083, 5.741, 4.306], [4.831, 6.053, 3.091], [8.395, 1.025, 10.479], [4.898, 6.253, 6.211], [10.119, 9.833, 10.668], [8.183, 8.107, 7.033], [10.171, 4.216, 4.494], [7.605, 6.209, 8.717], [9.278, 5.816, 6.299], [1.416, 8.558, 9.586], [3.394, 8.865, 5.062], [4.264, 3.644, 1.778]], "Ta": [[7.262, 2.352, 9.858], [3.04, 8.133, 8.656], [0.803, 5.315, 4.487], [10.501, 4.664, 10.565], [0.334, 0.122, 4.147], [6.123, 10.336, 2.553], [5.824, 5.613, 7.884], [10.933, 9.728, 8.87], [3.517, 10.536, 5.883], [1.331, 2.003, 10.513], [3.947, 7.66, 3.667], [9.315, 0.139, 0.944], [5.525, 8.389, 10.429], [6.111, 4.677, 2.971], [9.737, 3.089, 2.808], [8.229, 4.606, 5.285], [9.124, 9.391, 6.1], [9.143, 1.533, 6.898]], "Ti": [[3.132, 0.139, 8.938], [10.469, 8.424, 2.995], [6.448, 10.473, 8.032], [3.254, 5.556, 6.304], [4.321, 1.922, 0.962], [0.533, 3.796, 7.786], [2.439, 4.007, 1.704], [7.386, 5.344, 10.659], [6.108, 1.707, 4.965], [2.061, 7.323, 0.714], [9.143, 6.706, 7.968], [10.166, 7.781, 0.157], [3.867, 2.871, 7.155]]}}, "structure_relaxed_by_dft": {"cubic_cell_side_angstrom": 10.968, "positions_angstrom": {"O": [[10.41, 5.309, 8.583], [10.27, 10.46, 2.544], [9.082, 6.083, 10.915], [3.979, 9.698, 9.535], [2.164, 0.366, 4.856], [5.448, 2.142, 6.42], [4.956, 0.133, 4.579], [10.123, 0.148, 5.48], [1.56, 3.997, 3.35], [2.576, 9.549, 7.453], [3.289, 0.97, 7.214], [8.755, 1.78, 1.971], [1.149, 0.248, 9.217], [1.412, 3.913, 0.043], [2.363, 2.048, 1.231], [5.321, 9.277, 1.087], [3.397, 7.529, 10.559], [2.575, 6.276, 4.677], [10.342, 4.176, 1.519], [8.384, 2.67, 8.073], [7.226, 0.37, 3.763], [4.293, 4.509, 7.857], [10.806, 2.465, 6.675], [4.792, 0.626, 2.03], [4.926, 7.317, 8.584], [10.418, 8.613, 7.117], [9.093, 7.996, 1.714], [0.727, 9.196, 4.114], [5.852, 2.22, 0.014], [2.479, 6.574, 7.653], [6.322, 4.355, 9.346], [1.044, 4.963, 6.332], [2.471, 5.726, 1.572], [0.5, 6.336, 10.913], [7.72, 0.18, 6.353], [3.04, 8.105, 2.326], [3.302, 3.715, 5.666], [5.587, 8.623, 3.566], [5.136, 10.039, 7.046], [0.568, 8.305, 1.42], [2.132, 3.095, 8.216], [8.176, 2.59, 5.396], [0.001, 1.22, 0.5], [6.693, 9.412, 9.531], [6.438, 1.018, 8.639], [10.863, 3.0, 9.448], [5.789, 2.889, 3.873], [8.592, 3.782, 10.437], [10.922, 6.68, 3.598], [6.371, 6.906, 10.893], [0.03, 1.871, 3.486], [9.631, 10.95, 7.997], [8.992, 8.667, 4.443], [8.013, 3.953, 3.277], [9.634, 7.998, 9.301], [6.688, 4.675, 1.188], [3.317, 1.393, 10.085], [6.91, 4.635, 6.622], [7.595, 10.282, 1.547], [6.924, 5.761, 4.223], [4.711, 5.859, 3.114], [8.41, 1.063, 10.45], [4.872, 6.292, 6.168], [10.05, 9.814, 10.711], [7.679, 8.739, 7.113], [10.087, 4.274, 4.532], [7.656, 6.285, 8.544], [9.12, 6.117, 6.172], [1.27, 8.53, 9.441], [3.446, 8.742, 5.134], [4.282, 3.563, 1.789]], "Ta": [[7.28, 2.352, 9.722], [2.967, 8.054, 8.627], [0.833, 5.302, 4.465], [10.441, 4.639, 10.579], [0.445, 0.103, 4.11], [6.017, 10.284, 2.705], [5.855, 5.668, 7.834], [10.712, 9.628, 8.9], [3.655, 10.465, 5.78], [1.308, 1.964, 10.473], [4.009, 7.524, 3.734], [9.179, 0.165, 1.018], [5.399, 8.434, 10.444], [6.027, 4.508, 2.899], [9.693, 3.11, 2.866], [8.153, 4.761, 5.199], [9.021, 9.477, 6.083], [9.134, 1.608, 6.811]], "Ti": [[2.99, 0.083, 8.795], [10.359, 8.392, 3.078], [6.641, 10.295, 7.887], [3.259, 5.499, 6.324], [4.307, 1.872, 0.871], [0.58, 3.748, 7.735], [2.433, 3.938, 1.737], [7.346, 5.379, 10.601], [6.421, 1.554, 4.94], [2.032, 7.272, 0.844], [9.309, 6.69, 7.934], [10.074, 7.749, 0.266], [3.901, 2.818, 7.054]]}}, "run_times": ["melt and quench on the learned potential PET-MAD-S 1.6 (with VASP's single points, to correct its pressure), 6 runs (102 atoms): 4,856 to 12,454 s each on 4 vCPUs (AMD EPYC, Intel Xeon).", "r²SCAN+rVV10 relaxation in VASP, 6 runs (102 atoms): 874 to 2,028 s each on 16 vCPUs (AMD EPYC, Intel Xeon).", "r²SCAN response to a field in VASP, 4 runs (102 atoms): 1,545 to 2,918 s each on 16 vCPUs (AMD EPYC, Intel Xeon).", "r²SCAN+rVV10 force constants in VASP, 4 runs (102 atoms): 640 to 1,084 s each on 16 vCPUs (AMD EPYC).", "r²SCAN+rVV10 elastic constants in VASP, 6 runs (102 atoms): 1,020 to 2,391 s each on 16 vCPUs (AMD EPYC, Intel Xeon).", "HSE06 levels in VASP, 4 runs (102 atoms): 311 to 452 s each on 16 vCPUs (AMD EPYC).", "r²SCAN optical spectrum in VASP, 4 runs (102 atoms): 550 to 1,140 s each on 16 vCPUs (AMD EPYC, Intel Xeon)."]}